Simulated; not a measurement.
{"formula": "V3GeC", "space_group": "Cmcm", "property": "Bader charges", "method": {"name": "r²SCAN, with Bader's analysis of the density", "program": "our DFT code", "known_error": "In our tests on over 100 crystals, our DFT code's and VASP's mean charges of an element differed by 0.01 e in the median, and by about 0.3 e at most, in perchlorates, where our DFT code's match a calculation with all the electrons."}, "notes": ["A Bader charge is not an oxidation state: in a salt it's usually smaller, and in an alloy it also counts how the atoms share the space.", "Our own script averages the atoms' charges, and gives any maximum of the density on a bond between two like atoms of a non-metal or metalloid to those atoms.", "Electrons between the atoms, as in an electride, count as an atom's unless the density has a maximum there."], "values": {"mean_charges_e": {"V": 1.05, "Ge": -1.29, "C": -1.85}, "mean_basin_volumes_Å3": {"V": 10.1, "Ge": 18.5, "C": 10.8}}, "structure": {"cell": {"a": 3.058, "b": 9.949, "c": 7.819}, "sites": [["V", "4c", 0, 0.0412, 0.25], ["V", "8f", 0, 0.3702, 0.0484], ["Ge", "4c", 0, 0.7438, 0.25], ["C", "4a", 0, 0, 0]], "relaxed_in": "r²SCAN", "starting_structure": "a calculated one from the Materials Project"}, "ground_state": {"method": "r²SCAN", "program": "our DFT code", "energy_above_hull_meV_per_atom": 0, "magnetic_order": "none"}, "run_times": {"this_property": ["Our DFT code, r²SCAN single point with Bader charges (10 atoms, 800 k-points): 22 s on 4 vCPUs (AMD EPYC)."]}}